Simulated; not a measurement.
{"formula": "Cs2Ni(SO4)2·6H2O", "space_group": "P2_1/c", "property": "refractive index and optical absorption", "method": {"name": "r²SCAN+U by independent particles, moved to HSE06's gap, without excitons, local fields, phonons or spin–orbit coupling", "program": "dft", "known_error": "We have no test on magnets, and in our tests on 54 other crystals with direct gaps over 1.2 eV, it missed the refractive index measured below the gap by 3% on average."}, "notes": ["In a magnet one shift for all transitions is crude, and those within an ion's own shell, which colour many such crystals, are missing.", "The onsets share the error of HSE06's gap. In our tests on 44 magnetic insulators of 3d metals, HSE06 missed the measured gap, mostly an edge of absorption, by 0.7 eV on average, and was usually too wide.", "The remaining notes are on the crystal's structure and ground state.", "In our tests on oxides of divalent Mn or Ni, the gap in r²SCAN with a U was mostly too narrow, by up to 1.8 eV.", "r²SCAN+U can choose the wrong magnetic order, or give one to a crystal that really has none."], "caution": "The crystal's structure or ground state is in some doubt; see the notes after the results.", "values": {"refractive_index_at_long_wavelengths": 1.52, "electronic_permittivity": 2.32, "refractive_index_at_589_nm": 1.53, "refractive_index_at_589_nm_by_polarisation": {"at 30° from a": 1.53, "along b": 1.53, "at 13° from c": 1.54}, "birefringence_at_long_wavelengths": 0.01, "birefringence_at_589_nm": 0.01, "abbe_number": 82, "onset_of_direct_absorption_at_1_per_μm_eV": 6.61, "onset_above_band_gap_eV": 0.25, "onset_of_direct_absorption_at_10_per_μm_eV": 8.98, "direct_absorption_at_589_nm_per_μm": 0, "efficiency_of_an_ideal_solar_cell_0.5_μm_thick_by_direct_absorption_percent": 0.0}, "measured": ["Measured: refractive index 1.5162 (at 589 nm, greatest principal value, 298 K).", "Measured: refractive index 1.5133 (single crystal, at 671 nm, greatest principal value).", "Measured: size of the birefringence 0.0075 (monoclinic Tutton's salt, single crystal, at 589 nm)."], "structure": {"cell": {"a": 6.362, "b": 12.744, "c": 9.227, "beta": 106.93}, "sites": [["Cs", "4e", 0.3543, 0.1452, 0.6302], ["Ni", "2a", 0, 0, 0], ["H", "4e", 0.0152, 0.6809, 0.6493], ["H", "4e", 0.0737, 0.5942, 0.7745], ["H", "4e", 0.0844, 0.1283, 0.2344], ["H", "4e", 0.3079, 0.6383, 0.5234], ["H", "4e", 0.3145, 0.0977, 0.2076], ["H", "4e", 0.3331, 0.558, 0.404], ["S", "4e", 0.259, 0.6457, 0.1039], ["O", "4e", 0.0119, 0.1071, 0.8312], ["O", "4e", 0.0588, 0.6825, 0.1415], ["O", "4e", 0.1579, 0.1113, 0.1577], ["O", "4e", 0.1978, 0.5784, 0.9677], ["O", "4e", 0.2943, 0.563, 0.499], ["O", "4e", 0.3865, 0.7375, 0.0789], ["O", "4e", 0.3986, 0.5836, 0.2332]], "relaxed_in": "r²SCAN+U (U = 2.4 eV on Ni)", "starting_structure": "a calculated one from the Materials Project"}, "ground_state": {"method": "r²SCAN+U", "program": "dft", "energy_above_hull_meV_per_atom": 0, "magnetic_order": "ferromagnetic", "kind_of_order_is_decided_in_this_method": false}, "notes_on_the_results": {"notes": ["Every transition is moved up by 1.40 eV, which makes the least direct gap 6.48 eV, as in HSE06. The band gap in HSE06 is 6.36 eV, and without a phonon or the flip of a spin nothing is absorbed between the two.", "The transition across r²SCAN+U's least direct gap, at Γ, is forbidden or nearly so: its Kane energy 2|p|²/m is under 0.01 eV. The first transition at that point whose mean Kane energy is 1 eV or more lies 1.85 eV higher.", "Some polarisation reaches 1 per μm at 6.57 eV, and at 6.77 eV all of them do, a spread of 0.20 eV. The first polarisation lies nearly perpendicular to the ab plane and the last at 6° from a, 80° apart. In between, the strongest absorption falls back to 1.5 per μm, at 6.70 eV.", "Up to 13 eV, the mean ε₂, smoothed by 0.1 eV, has a peak of 2.4 at 11.6 eV.", "The remaining notes are on the crystal's structure and ground state.", "The magnetic order is undecided, since the lowest states are too close to rank with confidence."]}, "run_times": {"this_property": ["HSE06 single point with band energies (62 atoms, 8 k-points, bands at 5 k-points, spin-polarised): 68 s on 32 vCPUs (AMD EPYC).", "r²SCAN+U single point with independent-particle optics (62 atoms, 63 k-points, 319 bands, k·p interpolation between the k-points, spin-polarised): 2.7 min on 16 vCPUs (AMD EPYC).", "r²SCAN+U single point with independent-particle optics (62 atoms, 63 k-points, 1 k-point for the optics, 117 empty bands, spin-polarised): 2.2 min on 16 vCPUs (AMD EPYC).", "Together these used 1.9 vCPU-hours."]}}